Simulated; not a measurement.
{"material": "amorphous Al₄₉Y₂₄Hf₁₈Zr₉ oxide", "nominal_atomic_percent": {"Al": 18.6, "Hf": 6.83, "O": 62.05, "Y": 9.11, "Zr": 3.42}, "how_its_cells_were_made": "The learned potential PET-MAD-S 1.6 cooled 6 melts of about 101 atoms (starting temperature 3600 to 4300 K) at 80 to 94 K/ps, with its pressure corrected to DFT's, to 45% of their starting temperature, and then to 300 K in a few ps. VASP, in r²SCAN+rVV10 without spin, then relaxed each glass's atoms and volume at 0 K. Springs kept the hot anions from pairing. So fast a quench leaves more disorder than a real glass has, and the composition may really crystallise or unmix.", "cell": "Number 3 of 6. One cell's values scatter about the glass's.", "atoms_in_the_cell": {"Al": 18, "Hf": 7, "O": 62, "Y": 10, "Zr": 3}, "structure": {"method": "A learned potential's quench, last relaxed in r²SCAN+rVV10 by our DFT code.", "cubic_cell_side_angstrom": 10.77, "positions_angstrom": {"Al": [[0.61, 7.46, 10.03], [5.44, 7.43, 2.5], [7.81, 8.88, 1.12], [0.86, 0.03, 7.27], [6.19, 8.84, 5.13], [9.78, 1.16, 0.74], [0.68, 3.1, 6.84], [6.93, 3.04, 8.62], [2.84, 9.0, 8.55], [9.38, 6.23, 2.76], [7.01, 5.97, 4.72], [10.07, 3.36, 4.72], [9.96, 2.47, 9.08], [2.88, 3.99, 2.56], [4.92, 1.59, 3.67], [1.65, 1.72, 0.58], [8.51, 3.68, 2.48], [7.17, 3.01, 5.35]], "Hf": [[6.0, 5.99, 7.45], [3.64, 3.87, 8.08], [5.66, 4.47, 2.02], [3.85, 0.96, 9.5], [5.76, 9.1, 9.37], [5.77, 0.78, 7.08], [2.07, 7.07, 2.91]], "O": [[8.51, 5.14, 1.53], [6.52, 3.42, 0.66], [0.74, 2.42, 5.06], [8.68, 2.26, 4.67], [5.86, 6.28, 0.88], [6.41, 7.26, 5.88], [2.23, 7.63, 4.83], [0.08, 1.59, 7.69], [2.25, 5.24, 3.54], [0.26, 3.92, 8.58], [8.54, 3.59, 9.08], [3.72, 8.59, 10.1], [7.92, 6.22, 8.27], [1.65, 7.67, 8.66], [3.81, 7.55, 1.82], [7.78, 9.45, 4.83], [8.76, 2.09, 1.83], [0.5, 0.58, 1.5], [10.26, 9.67, 7.1], [8.51, 6.67, 4.24], [4.11, 1.94, 7.56], [2.01, 10.59, 8.63], [1.74, 10.58, 5.74], [8.98, 1.01, 9.88], [5.71, 4.28, 8.54], [10.54, 8.95, 10.38], [5.38, 10.53, 10.74], [10.57, 6.73, 6.67], [5.46, 7.07, 9.11], [4.9, 8.54, 3.91], [2.69, 2.68, 9.76], [3.72, 4.85, 1.24], [6.02, 0.8, 2.53], [5.94, 1.7, 9.28], [10.24, 6.11, 9.79], [5.89, 1.77, 5.11], [3.04, 0.66, 0.58], [3.55, 0.46, 3.73], [2.04, 9.29, 2.79], [2.96, 5.32, 9.42], [7.04, 3.77, 3.48], [10.19, 10.18, 3.8], [1.72, 3.01, 1.76], [1.57, 6.75, 0.64], [0.11, 2.39, 10.63], [5.19, 10.09, 5.82], [0.06, 7.26, 3.13], [8.64, 10.42, 1.38], [7.62, 8.54, 10.17], [4.48, 10.24, 8.29], [4.35, 3.15, 3.07], [2.12, 4.07, 6.83], [6.95, 4.7, 5.95], [8.88, 7.61, 1.57], [3.33, 8.43, 6.94], [7.0, 10.06, 8.04], [9.89, 4.42, 3.37], [6.27, 8.81, 1.83], [7.22, 2.26, 7.07], [4.14, 5.55, 6.94], [9.97, 4.03, 6.32], [5.83, 6.04, 3.44]], "Y": [[9.8, 8.39, 5.21], [4.14, 9.94, 1.84], [1.24, 4.49, 10.52], [9.07, 9.8, 8.88], [7.9, 6.2, 10.52], [10.73, 9.16, 1.82], [1.28, 0.73, 3.75], [8.15, 0.42, 3.59], [6.86, 1.33, 0.53], [2.13, 6.51, 6.72]], "Zr": [[3.29, 9.36, 5.15], [3.94, 6.58, 10.69], [9.69, 5.4, 7.82]]}}, "density": {"method": "The volume that VASP's r²SCAN+rVV10 gave after the learned potential's quench.", "known_error": "It was 4% from the measured density (root mean square) in 45 oxide glasses and dense films.", "g_per_cm3": 5.17}, "thermal_conductivity": {"method": "Calculated by the harmonic theory of Allen and Feldman, in r²SCAN+rVV10 without spin, by our plane-wave PAW DFT code. That relaxed the cell's atoms again at its volume, to 0.003 eV/Å, and found its force constants by perturbation theory, at 500 eV and Γ. They were interpolated to 4×4×4 wavevectors, with the long-ranged forces of the Born charges. A mode's diffusivity sums its couplings to the others by the heat flux, and we gave that sum's delta function a Gaussian's standard deviation of 1.2 meV, which is four spacings of the lower half of the modes. The modes have Bose–Einstein statistics, and the structure is frozen at every temperature. Anharmonicity, the long free paths of sound waves, any electrons' heat and a film's interfaces are left out.", "known_error": "It usually reads low, and it failed its check on films. For about 55 bulk oxide glasses at room temperature, it gave a median 0.8 of the measured value, and 0.65 to 1.1 for eight in ten. About a quarter of those were measured as diffusivities, which we multiplied by our own heat capacities. For 19 oxide and nitride films the median was 0.8 too, but that range was 0.5 to 1.6, and it predicted the changes between one laboratory's films no better than assuming none. In–Zn and In–Ga–Zn oxides read 0.45 to 0.75, and no oxide of Hf or Zr could be checked. Other temperatures are nearly unchecked, and the cold values can be much lower still, as Si₃N₄'s was at 100 K.", "at_300_k_w_per_m_k": 0.899, "along_x_y_and_z_at_300_k_w_per_m_k": [0.874, 0.937, 0.887], "by_temperature_w_per_m_k": {"100 K": 0.409, "150 K": 0.592, "200 K": 0.729, "250 K": 0.828, "300 K": 0.899, "400 K": 0.99, "500 K": 1.04, "600 K": 1.07}}, "dielectric_response": {"method": "Perturbation theory in r²SCAN+rVV10 by our DFT code, on a shifted 2×2×2 mesh, with the ions' part from the harmonic modes at Γ. One soft mode can dominate that part in a cell.", "known_error": "These weren't themselves checked against measurements. In 356 oxide cells both constants were a median 2% above those of a method in VASP, whose static constant erred by about 25% against measured oxides. That one was 1.6 to 1.8 times too high for five of nine films with much La or Zr, and only 0.4 to 0.6 of the four highest measured constants, those of Nb₂O₅, SrTa₂O₆, LaLuO₃ and a bismuth borate.", "electronic_dielectric_constant": 3.49, "static_dielectric_constant": 16.0, "mean_born_charges_e": {"Al": 2.8, "Hf": 4.57, "O": -2.16, "Y": 3.74, "Zr": 4.69}}, "run_times": ["r²SCAN+rVV10 relaxation, perturbation theory with a field and Allen–Feldman sums in our DFT code (100 atoms): 488 s on 16 vCPUs (AMD EPYC)."]}